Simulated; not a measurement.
{"formula": "BaLaMnN4", "space_group": "P2_1/m", "property": "large polarons", "method": {"name": "r²SCAN, by Fröhlich's model and Feynman's solution of it, from the band masses, the Born charges and the vibrations at Γ", "program": "dft", "known_error": "In our tests on six simple semiconductors and halides, the electrons' coupling lay within 20% of the value that follows from measurements in five (listed by Devreese, arXiv:cond-mat/0004497) and was half of it in CuCl (whose measured phonon we took from memory), and holes, edges of d or f bands and compounds of Pb, Bi or Po weren't tested."}, "notes": ["Masses are in electron masses, at the polar phonons' energy from each band edge, and α is the Fröhlich coupling. The model leaves out short-range forces, which can trap a carrier whatever its α.", "Here k is in the reciprocal vectors of the cell that is given.", "The remaining notes are on the crystal's structure and ground state.", "The gap in r²SCAN is typically 20 to 30% too narrow, by our tests."], "caution": "Some of these results are doubtful; see the notes after them.", "structure": {"cell": {"a": 5.916, "b": 5.553, "c": 7.51, "beta": 106.76}, "sites": [["Ba", "2e", 0.2199, 0.25, 0.4321], ["La", "2e", 0.2641, 0.25, 0.9512], ["Mn", "2e", 0.7188, 0.25, 0.8118], ["N", "2e", 0.8818, 0.25, 0.0351], ["N", "2e", 0.9044, 0.25, 0.6779], ["N", "4f", 0.4576, 0.5085, 0.2276]], "relaxed_in": "r²SCAN", "starting_structure": "a calculated one from the Alexandria database"}, "values": {"electron_frohlich_coupling": 3.7, "electron_polaron_binding_meV": 138, "electron_polaron_mass_m_e": null, "hole_frohlich_coupling": 4.58, "hole_polaron_binding_meV": 174, "hole_polaron_mass_m_e": null, "mean_longitudinal_polar_phonon_meV": 34}, "ground_state": {"method": "r²SCAN", "program": "dft", "energy_above_hull_meV_per_atom": 36, "magnetic_order": "none"}, "notes_on_the_results": {"notes": ["ε∞ is 5.78 and ε₀ is 20.3, and 1/ε∞ − 1/ε₀, as a mean over directions, is 0.121. The longitudinal polar modes that screen most lie between 10 and 108 meV. One mean stands for them only roughly.", "Electrons, at Γ: the conductivity mass is 1.7, and α uses ⟨√m⟩² = 2.2. Summed over the polar modes, α is 3.70, and with a mean phonon of 35 meV the length √(ħ/2mω) is 7.0 Å. The polaron is bound by 138 meV, and its mass is 5.1. With the band's anisotropy, the coupling adds to the polaron's mass, to first order, as α = 4.76 would in a round band. By direction and band, the masses run from about 1.0 to 10 or more, so one mass stands for them only roughly. The band is no ellipsoid, and by a rough estimate its warping could change the polaron's mass by over a fifth. So the polaron's mass counts as no value.", "Holes, at a point near k = (0.23, 0.3, −0.18): the conductivity mass is 2.7, and α uses ⟨√m⟩² = 3.4. Summed over the polar modes, α is 4.58, and with a mean phonon of 35 meV the length √(ħ/2mω) is 5.6 Å. The polaron is bound by 174 meV, and its mass is 14. With the band's anisotropy, the coupling adds to the polaron's mass, to first order, as α = 6.19 would in a round band. By direction and band, the masses run from about 1.4 to 40 or more, so one mass stands for them only roughly. The polaron's mass counts as no value, since at so strong a coupling it rises steeply with any error in α, and the carrier may trap itself.", "Each band within 0.12 eV of an edge is calculated out to 0.4 Å⁻¹ from it, and interpolated smoothly between the calculated directions. The conductivity mass is from the carriers' mean squared speed in those bands, by Boltzmann's weights. Their kT is set to two fifths of the phonons' energy, so that a parabolic band's current would be carried at that energy.", "For the coupling and the range of masses, a band is taken as a parabola in each direction, which understates α and the polaron's mass where it flattens further out. Where it doesn't reach the phonons' energy, the parabola is fitted where it comes nearest to that, and is rough. In the coupling, a split-off band counts by its Boltzmann factor at 300 K, or is left out if it's over 0.04 eV away and flat in some direction. A polaron's mass is the conductivity mass times the factor that Feynman's whole solution gives for the ellipsoid that best fits its band.", "With so narrow a calculated gap, ε∞ and a light band's mass can be far off, and the polarons' values with them."]}, "run_times": {"this_property": ["r²SCAN DFPT Γ-point phonons, permittivity and Born charges with their ground state (14 atoms, 96 k-points, further k-points of its own for the field's response): 49 s on 16 vCPUs (AMD EPYC).", "r²SCAN DFPT Γ-point phonons with their ground state (14 atoms, 420 k-points): 98 s on 16 vCPUs (AMD EPYC).", "r²SCAN single point with band energies, 2 runs (14 atoms, 36 k-points): 10 s (bands at 105 k-points) and 17 s (bands at 393 k-points) on 16 vCPUs (AMD EPYC).", "r²SCAN single point with band energies (14 atoms, 36 k-points, bands at 1 k-point): 7 s on 4 vCPUs (AMD EPYC).", "Together these used 47 vCPU-minutes."]}}